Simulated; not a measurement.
{"formula": "Ba2ScTaO6", "space_group": "Fm-3m", "property": "point defect", "of": {"defect": "Mg on Sc's site"}, "method": {"name": "HSE06 supercell at one k-point, with the atoms held where r²SCAN left them after a search in PBEsol, and corrected for its size", "program": "VASP 6.6.1, with our DFT code for the band gap and the permittivities, and pydefect 0.10.1 for the correction", "known_error": "Only two deep acceptors' levels were checked, which were 0.06 and 0.13 eV deeper than measured; it binds localised holes less deeply than our study in r²SCAN, by up to 2 eV in the widest gaps."}, "notes": ["Only the nearest neighbours are listed, so longer bonds may be left out.", "In such a compound of Ta, HSE06's gap may be too wide as well as too narrow, and the levels' depths err with it.", "The remaining notes are on the crystal's structure and ground state.", "In a wide-gap oxide of Ti, V, Nb, Ta, Mo or W, the gap in r²SCAN is typically 0 to 15% below the measured edge of absorption, by our tests."], "caution": "Some of these results are doubtful; see the notes after them.", "values": {"host_band_gap_eV": 4.66, "stable_charges": null, "transition_levels": [{"charges": "+2/-1", "above_valence_band_eV": null, "below_conduction_band_eV": null}]}, "structure": {"cell": {"a": 8.237}, "sites": [["Ba", "8c", 0.25, 0.25, 0.25], ["Sc", "4a", 0, 0, 0], ["Ta", "4b", 0.5, 0.5, 0.5], ["O", "24e", 0.2574, 0, 0]], "relaxed_in": "r²SCAN", "starting_structure": "a calculated one from the Materials Project"}, "ground_state": {"method": "r²SCAN", "program": "our DFT code", "energy_above_hull_meV_per_atom": 0, "magnetic_order": "none"}, "notes_on_the_results": {"notes": ["Charges from +3 to −1 were calculated, in a supercell of 60 atoms whose images lie 10.1 Å apart. There, at one mean-value k-point, away from Γ, VASP relaxed 15 defect structures with PBEsol, and then, with r²SCAN, the best at each charge that the defect held. A relaxation stops, often at its first step in the second functional, once it is predicted to gain under 4 meV more in the first or 8 meV in the second, and that gain is counted. One that runs out of steps may have up to 50 meV left. The size correction (after Kumagai and Oba) uses a static permittivity of 38.", "VASP then ran HSE06 on four of the defect's structures and on the perfect cell, with the atoms held. Those are the states that were stable in r²SCAN or might become so, and the hybrid hasn't tested any other charge. The valence-band top is the perfect cell's highest level, moved by r²SCAN's step from its k-point to the true top, and the gap of 4.7 eV is HSE06's by our DFT code. These values leave out spin–orbit coupling, which narrows the ground state's gap by 0.07 eV.", "The study in r²SCAN has these doubts. The closed shell at a charge of +1 came out unstable beside a stable open one, from whose structure it wasn't started. So a lower form or spin of it may have been missed, and its energy and levels aren't settled. By this method a hole also traps itself in the perfect crystal, by 0.33 eV, so no more than the rest of its depth binds it to the defect. The hybrid ran only on its structures, so a level beside a charge of +1 isn't settled here either.", "As the Fermi level rises through the gap, the defect's charge seems to go from +2 to −1. (+2/−1) isn't settled, and came out 0.53 eV above the valence-band top and 4.13 eV below the conduction-band bottom. It takes more than one electron at once (negative U), and there the charge +1 lies 0.19 eV higher and 0 lies 0.20 eV higher.", "Counting from the valence-band top, the study from r²SCAN's energies, in the same gap, has (+2/0) at 0.47 eV; (0/−1) at 0.56 eV. That study's energy at a charge of 0 isn't plain r²SCAN's, whose self-interaction tends to spread a carrier. The trapped hole's energy is taken from its orbital, as calculated in the same structure without that carrier. Not all of that study's levels are settled.", "At a charge of −1, it has 6 O at 2.14 Å, where Sc had 6 O at 2.12 Å. At a charge of +2, with one unpaired electron and 83% of the atoms' spin on two O, it has 6 O at 1.91 to 2.20 Å, where Sc had 6 O at 2.12 Å, and lies 0.4 Å off the site, and one O atom has moved 1.5 Å off its site, and two O have formed a bond of 1.40 Å.", "At a charge of +2, HSE06 leaves a force of 2.6 eV/Å, net of any in the perfect cell, on an atom, so that state might gain up to some tenths of an eV by relaxing. With self-interaction taken out, the study in r²SCAN traps a hole 0.56 eV from the valence-band top, at a charge of 0. Methods can differ by half an eV or more on such a carrier, even on one structure."]}, "run_times": {"this_property": ["Our DFT code, HSE06 single point (10 atoms, 4×4×4 k-mesh): 11 s on 16 vCPUs (AMD EPYC).", "Our DFT code, r²SCAN single point with band energies (10 atoms, 5×5×5 k-mesh, bands at 4 k-points): 7 s on 4 vCPUs (AMD EPYC).", "Our DFT code, r²SCAN DFPT Γ-point phonons, permittivity and Born charges with their ground state (10 atoms, 4×4×4 k-mesh, further k-points of its own for the field's response): 33 s on 4 vCPUs (AMD EPYC).", "pydefect, finite-size charge corrections, 22 runs: 2 to 5 s each on 4 vCPUs, summing to 65 s.", "Its runs, timed or not, include those on the perfect crystal, and the semilocal search for the defect's structures."]}}